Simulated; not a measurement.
{"formula": "Ca3Zn2In2", "space_group": "Cmmm", "property": "relaxed structure and formation energy", "method": {"name": "r²SCAN", "program": "dft", "known_error": "On alloys and other crystals with few anions or none in our tests, it missed measured formation enthalpies by 0.05 eV per atom and volumes by 1.5% on average. Its competing phases and elements may have used any of our builds. Put on one zero, their energies agreed within 0.13 meV per atom in nine of ten, but about one magnetic run in fifty ended in another state."}, "notes": ["A learned potential took the relaxation's first steps, and DFT finished it. No distortion of lower symmetry was looked for, except any that an order of spins or orbitals brings, so the crystal may be unstable against one.", "The hull is built from a list of measured and predicted phases of these elements, in the same method. Most of those were relaxed by a learned potential and then loosely by DFT, which in a few left the potential's cell as it was.", "The states at the Fermi level are averaged over about 0.1 eV.", "A label such as Ca1 counts that element's sites, in the structure's order.", "The formation energy is relative to fcc Ca, hcp Zn and tetragonal In.", "Our list of phases has no other structure of this formula, so none was compared."], "values": {"formation_energy_eV_per_atom": -0.434, "energy_above_hull_meV_per_atom": 37, "cohesive_energy_eV_per_atom": 2.43, "band_gap_eV": 0.0, "states_at_fermi_level_per_eV_per_atom": 0.47, "unenhanced_sommerfeld_coefficient_mJ_per_K2_per_mol_of_atoms": 1.1, "density_g_per_cm3": 4.48, "volume_Å3_per_atom": 25.44, "magnetic_order": "none", "dimensions_of_bonding": 3, "is_polar": false, "nearest_neighbours_Å": {"Zn–Zn": 2.5, "Zn–In": 3.02, "Ca–Zn": 3.1, "Ca–In": 3.33}, "neighbours": {"Ca1": "8 In at 3.42 Å and 4 Ca (2 at 3.69 and 2 at 3.74 Å)", "Ca2": "6 Zn (4 at 3.10 and 2 at 3.19 Å), 4 In at 3.33 Å and 3 Ca (1 at 3.69 and 2 at 3.74 Å)", "Zn": "2 Zn at 2.50 Å (116° apart), 1 In at 3.02 Å and 6 Ca (4 at 3.10 and 2 at 3.19 Å)", "In": "1 Zn at 3.02 Å, 8 Ca (4 at 3.33 and 4 at 3.42 Å) and 2 In at 3.74 Å"}, "lowest_mixture_of_other_formulas": [{"formula": "CaIn", "space_group": "I4/mmm", "share_of_atoms": 0.571, "formation_energy_eV_per_atom": -0.586, "structure_is_from": "the Materials Project"}, {"formula": "CaZn2", "space_group": "Imma", "share_of_atoms": 0.429, "formation_energy_eV_per_atom": -0.318, "structure_is_from": "the Materials Project"}], "energy_above_that_mixture_meV_per_atom": 37}, "structure": {"cell": {"a": 4.248, "b": 22.45, "c": 3.735}, "sites": [["Ca", "2a", 0, 0, 0], ["Ca", "4i", 0, 0.1643, 0], ["Zn", "4j", 0, 0.2794, 0.5], ["In", "4j", 0, 0.4141, 0.5]], "relaxed_in": "r²SCAN", "before_relaxation": {"source": "a calculated one from the Alexandria database", "space_group": "Cmmm", "cell": {"a": 4.292, "b": 22.372, "c": 3.787}, "sites": [["Ca", "2a", 0, 0, 0], ["Ca", "4i", 0, 0.1647, 0], ["Zn", "4j", 0, 0.2798, 0.5], ["In", "4j", 0, 0.4157, 0.5]]}}, "notes_on_the_results": {"notes": ["No lower state came from starting with parallel or opposed spins."]}, "run_times": {"relaxation_and_ground_state": ["The learned potential PET-MAD, first guess at the structure, which DFT may not use (7 atoms): 14 s on 4 vCPUs (AMD EPYC).", "r²SCAN single point, 10 runs (7 atoms): from 10 s (168 k-points, light settings) to 17 s (168 k-points, spin-polarised, light settings) on 4 vCPUs (AMD EPYC), summing to 2.1 min.", "r²SCAN single point, 4 runs (14 atoms, spin-polarised, light settings): from 8 s (96 k-points) to 12 s (100 k-points) on 16 vCPUs (AMD EPYC), summing to 40 s.", "r²SCAN relaxation (7 atoms, 200 k-points, 6 steps): 18 s on 4 vCPUs (AMD EPYC).", "r²SCAN relaxation (7 atoms, 528 k-points, 6 steps): 18 s on 16 vCPUs (AMD EPYC).", "r²SCAN single point with band energies (7 atoms, 297 k-points, bands at 230 k-points): 9 s on 16 vCPUs (AMD EPYC).", "Together these used 29 vCPU-minutes."]}}